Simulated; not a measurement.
{"formula": "LiCa3RuO6", "space_group": "R-3c", "property": "lattice thermal conductivity", "of": {"temperature_K": 600}, "method": {"name": "the phonons' Boltzmann equation with three-phonon, four-phonon and isotope scattering but none by spins, and wave-like tunnelling between branches, on forces from r²SCAN", "program": "The DFT code, phono3py 4.13 and FourPhonon 1.3, with our own scripts for the force constants", "known_error": "In our tests near 300 K, some in PBEsol, crystals that were too anharmonic for this method or had imaginary modes came out at 0.3 to 4 times the measured value."}, "notes": ["The crystal is taken as perfectly ordered, and any mixing of its elements on one kind of site, as in a solid solution, would usually lower the conductivity, and greatly if their masses differ widely.", "The forces are those of the antiferromagnetic state that was calculated, at 0 K. Heat that the spins carry is left out, and so is their scattering of phonons. That scattering would lower the lattice's part, above all where the spins are disordered. In our test at 300 K, MnF₂, MnO and MnTe, and NiO and Fe₂O₃ with a U, came out at 0.7 to 1.4 times their measured conductivities, but Cr₂O₃ at 3.4 times.", "Wavevectors q are in the reciprocal axes of the conventional cell.", "The remaining notes are on the crystal's structure and ground state.", "r²SCAN can choose the wrong magnetic order, or give one to a crystal that really has none."], "caution": "Some of these results are doubtful; see the notes after them.", "values": {"conductivity_W_per_m_K": null}, "structure": {"cell": {"a": 9.213, "c": 10.705}, "sites": [["Li", "6a", 0, 0, 0.25], ["Ca", "18e", 0.3567, 0, 0.25], ["Ru", "6b", 0, 0, 0], ["O", "36f", 0.0281, 0.1842, 0.3939]], "relaxed_in": "r²SCAN", "starting_structure": "a calculated one from the Materials Project"}, "ground_state": {"method": "r²SCAN", "program": "dft", "energy_above_hull_meV_per_atom": 0, "magnetic_order": "antiferromagnetic"}, "notes_on_the_results": {"notes": ["The conductivity isn't settled, since at 600 K the calculated widths of its phonons are on average 10.9% of their frequencies, and we trust this perturbation theory only up to 8%. Without four-phonon scattering, whose calculated rates are unsure once they are so high, the mean width would be 6.2%. The fitted force constants give no imaginary phonon.", "The solution itself came to 1.92 W/(m K), as a mean over directions. That and the figures below may be far off, and count as no values. In our tests, crystals that were too anharmonic mostly came out at 0.4 to 0.9 times their measured conductivities, but CuI at 4 times. The force constants were fitted to the forces in 64 randomly displaced supercells, with Born charges found by perturbation theory with PBEsol+U, on the crystal as relaxed in that, with a U of 3.5 eV on Ru.", "By direction, the solution came to 1.79 W/(m K) in the plane of a and b, and 2.20 along c.", "The heat capacity is 3.27 MJ/(m³ K). In displacements as large as classical thermal motion's, the cubic forces are 23% of the harmonic ones. The strongest bonds set that figure, which says little of a loosely held atom. Over all the modes, most of which carry little heat, the phonons' widths are on average 10.9% of their frequencies, and would be 6.2% without four-phonon scattering. Four-phonon collisions make 23% of the scattering of those that carry the heat.", "Half of the heat is carried by phonons below 70 cm⁻¹, and nine tenths below 315, in a spectrum that reaches 716 and whose widest gap runs from 450 to 538. Half is carried by free paths of over 7.3 nm, in modes that hold 0.59% of the heat capacity. Half is carried by phonons that are faster than 3.6 km/s, and half by those that live longer than 1.8 ps. These medians follow whichever modes still carry the heat, so more scattering can raise them.", "By frequency, in steps of 100 cm⁻¹ from zero, the shares of the heat are 66, 19, 4, 2, 1, 1 and 6%. By branch, counted from the lowest at each wavevector, the first 6 carry 20, 27, 27, 3, 2 and 2%, and the other 60 together 19%.", "These are the 8 modes with the largest shares of the heat on this mesh of 375 wavevectors, each with its number of equivalent wavevectors, its frequency, speed and lifetime, and their joint share: branch 3 at q = (1/5, 0, 0), ×6, 57 cm⁻¹, 6.6 km/s, 3.6 ps, 6.9%; branch 2 at q = (1/5, 0, 0), ×6, 32 cm⁻¹, 3.7 km/s, 6.1 ps, 3.7%; branch 2 at q = (1/5, 0, 1/5), ×6, 44 cm⁻¹, 4.1 km/s, 5.9 ps, 3.5%; branch 1 at q = (1/5, 0, 0), ×6, 31 cm⁻¹, 3.6 km/s, 6.0 ps, 3.5%; branch 3 at q = (0, 1/5, 1/5), ×6, 70 cm⁻¹, 6.4 km/s, 2.2 ps, 3.1%; branch 2 at q = (0, 1/5, 1/5), ×6, 43 cm⁻¹, 4.1 km/s, 5.2 ps, 3.0%; branch 3 at q = (0, 0, 1/5), ×2, 45 cm⁻¹, 7.1 km/s, 5.4 ps, 2.9%; branch 3 at q = (1/5, 0, 1/5), ×6, 70 cm⁻¹, 6.2 km/s, 1.8 ps, 2.4%. The modes nearest Γ also stand for the longer waves that the mesh misses, so their shares, and those of the lowest frequencies, depend on the mesh. The four-phonon rates are sampled at random, so the lifetime and share of a mode that is scattered mostly that way can be far off.", "It would be 20% higher without four-phonon scattering, the same with one isotope of each element, and the same by relaxation times. Tunnelling between modes gives 41% of it, or 0.78 W/(m K), which is left out of the shares of the heat above. Our own correction for the longest sound waves, which phono3py's mesh samples poorly, gives 9% of the conductivity. In grains of 100 nm, whose walls scatter every phonon, it is 1.79 W/(m K), or 93% as much. That includes 0.79 W/(m K) of tunnelling, which was calculated again with the walls' scattering added to the modes' widths. Of the heat in those grains, tunnelling aside, half is carried below 79 cm⁻¹ and nine tenths below 352, and the lowest three branches carry 71%. With tunnelling, the conductivity within such a grain is 1.67 W/(m K) along a, 1.67 along b and 2.04 along c. Tunnelling isn't calculated again for the mean values without four-phonon scattering and with one isotope of each element, but is held at 0.78 W/(m K).", "By the fitted force constants, the lowest optical mode at Γ is 145 cm⁻¹, with 67% of its kinetic energy on Ca, 16% on Ru and 15% on O; and the lowest mode of the waves that double the cell, at q = (0, 1/2, 1), is 87 cm⁻¹, with 70% of its kinetic energy on O and 30% on Ca. A mode can be low because its atoms are heavy, so these shares needn't show which atom is held most loosely.", "At 600 K its phonons are strongly damped. Heat then also shifts their frequencies, which is left out, and can change the value by a third or more.", "A separate calculation of its harmonic spectrum, by frozen waves, found no imaginary mode at its own wavevectors.", "The remaining notes are on the crystal's structure and ground state.", "Without a U, the gap in r²SCAN of a compound with moments on an open d shell can be several times too narrow.", "The ground state leaves out spin–orbit coupling, which is strong on Ru, and can change or remove the moments, and with them the order and any gap."]}, "run_times": {"this_property": ["Drawing of randomly displaced supercells: 3 s on 4 vCPUs (AMD EPYC).", "r²SCAN single point, 68 runs (spin-polarised): from 16 s (88 atoms, 4 k-points) to 74 s (110 atoms, 12 k-points) on 16 vCPUs (AMD EPYC), summing to 39 min.", "PBEsol+U single point (22 atoms, 54 k-points, spin-polarised): 19 s on 4 vCPUs (AMD EPYC).", "PBEsol+U single point (22 atoms, 175 k-points, spin-polarised): 12 s on 16 vCPUs (AMD EPYC).", "PBEsol+U relaxation (22 atoms, 54 k-points, spin-polarised, 6 steps): 10 s on 16 vCPUs (AMD EPYC).", "PBEsol+U single point with band energies, 2 runs (22 atoms, 175 k-points, spin-polarised): 12 s (bands at 10 k-points) and 16 s (bands at 47 k-points) on 16 vCPUs (AMD EPYC).", "PBEsol+U DFPT permittivity and Born charges with their ground state (22 atoms, 54 k-points, further k-points of its own for the field's response, spin-polarised): 42 s on 16 vCPUs (AMD EPYC).", "phono3py and FourPhonon, phonon Boltzmann transport with three-phonon scattering and randomly sampled four-phonon processes, after a fit of force constants to given forces (22 atoms, 375 three-phonon q-points): 5.0 min on 16 vCPUs (AMD EPYC).", "Together these used 12 vCPU-hours."]}}